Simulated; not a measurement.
{"material": "amorphous SiO₂/largely crystalline HfO₂ with an oxide layer of Ra", "family": "dipole layers between amorphous silica and largely crystalline hafnia", "design": {"dopant": "Ra", "codopant": null, "share": 50}, "added_cations_1e14_per_cm2": {"Ra": 7.26}, "method": "Learned potentials made this structure. NEP89 quenched the two films, and PET-MAD relaxed them, and then, with every mass set to 25 u, melted the middle of the stack at 5000 K, held it at 3200 K for 4.5 ps, cooled it to 1400 K in 9 ps and then to 100 K, and relaxed it. r²SCAN at 500 eV (PAW, Γ point, dipole correction) then relaxed it for up to 12 steps, towards 0.12 eV/Å. Atoms tagged 0 stayed where the potentials put them, and those tagged 2 moved as one body. The undoped stacks' and crystalline oxides' values were calculated beforehand in the DFT code, with the same PAW files. A threshold shift is the vacuum step of a blank, which is the same stack with a layer of HfO₂, less this stack's.", "check_against_measurements": "This method missed its check: for six elements, differences between mean shifts were 0.32 V off, where 0.25 was allowed and predicting no change gives 0.44. That supports a large change's direction, and not its size. The other quantities are unchecked. No measured shift was compared for Ra.", "limits": "There is no silicon channel, gate metal or fixed charge, and the layer was put at the interface by hand. The potentials have no explicit long-range electrostatics. PET-MAD's energies favour large dipoles more than r²SCAN's do, so it probably exaggerates differences between layers. The slab's free faces can set its gap. The melt's height is fixed by an assumed volume for each oxide, which the added thickness mostly repeats.", "note": "This is one small glass. Its step scatters from glass to glass by 0.6 to 1.2 V, depending on the layer, so only the mean of many is a prediction. A state's shares are as the DFT code divides it among the atoms, and another division would give other shares.", "zero_of_the_shifts": "The blank only adds HfO₂ to HfO₂, which should shift nothing, yet its vacuum step lies 0.26 ± 0.05 V from that of the stack with no layer, for an unknown cause. So the zero of these shifts is unsure by about that much, and those from the blank were mostly more negative than the measured ones.", "threshold_shift_of_all_cells_V": {"mean": -1.057, "standard_error": 0.083, "cells": 127, "mean_from_the_stack_with_no_layer": -0.793}, "r2SCAN": {"vacuum_step_hafnia_less_silica_eV": -0.69, "slab_gap_eV": 3.776, "highest_filled_state_shares": {"O": 0.93, "Si": 0.0, "Hf": 0.04, "Ra": 0.03}, "lowest_empty_state_shares": {"O": 0.61, "Si": 0.06, "Hf": 0.11, "Ra": 0.22}, "threshold_shift_V": -0.918, "largest_force_left_eV_per_angstrom": 0.153, "dopants": {"Ra": {"effective_coordination_number": 6.54, "oxygen_bond_angstrom": 2.812, "share_of_its_oxygens_on_Si": 0.35, "share_of_its_oxygens_on_Hf": 0.76}}, "Si_O_Si_bridges": 45, "oxygens_on_one_Si": 7, "O_O_bonds": 0}, "structure_from_the_learned_potentials": {"cell_angstrom": [10.5, 10.5, 30.0], "elements": "O O O Si O Si O Si O O O Si Si O Si O Si O O Si O O O Si Si O O O Si Si O Si O Si O Si O Si O Si O O Si O Si O O O O Si O O O O O O O O O O Si O Si O Si O O O O O Si O Hf Hf O Hf O O O O O O Hf O Hf Hf O Hf O Hf O O O O O Hf Hf Hf O O Hf O Hf O O O O Hf Hf O O O Hf O O O Hf O O Hf O O O Hf O O O O O O Hf O Hf O O O Hf O O Hf O O Hf O O Ra Ra Ra O O Ra O Ra O Ra O Ra O O Ra", "tags": "1110100110100011111010010000001110010101011001001011010100111100100011102221121221221211112211121112121211212121221211222122212121112122121212211111111111111111", "positions_angstrom": [[2.762, 5.628, 10.031], [5.357, 1.321, 12.433], [4.565, 1.056, 9.974], [3.048, 6.274, 8.562], [5.632, 5.506, 9.804], [3.704, 4.766, 6.097], [3.866, 1.414, 7.607], [4.952, 2.201, 11.076], [2.593, 8.238, 12.073], [5.513, 8.206, 5.482], [6.977, 5.332, 12.209], [8.765, 9.824, 6.415], [5.03, 0.634, 8.424], [2.208, 0.648, 5.658], [3.155, 9.533, 11.32], [7.532, 10.17, 10.597], [5.621, 6.982, 9.095], [8.819, 8.513, 14.214], [8.522, 1.709, 9.894], [8.962, 6.721, 6.606], [4.571, 9.311, 13.886], [8.94, 5.704, 7.886], [10.147, 10.12, 5.57], [4.38, 0.308, 13.331], [7.987, 1.631, 8.402], [7.657, 6.452, 5.636], [0.04, 3.918, 9.043], [5.44, 9.821, 7.533], [5.764, 9.775, 5.926], [8.961, 4.293, 8.682], [4.817, 9.306, 11.164], [6.447, 9.098, 11.055], [1.242, 1.6, 9.248], [3.611, 1.467, 6.007], [2.461, 5.691, 5.494], [6.16, 1.145, 15.41], [8.666, 0.412, 7.605], [9.119, 0.507, 10.857], [1.766, 6.825, 7.741], [1.078, 10.461, 9.191], [6.324, 6.992, 7.68], [8.161, 4.572, 10.059], [2.753, 4.623, 11.304], [6.371, 1.542, 8.474], [6.106, 6.777, 6.074], [8.934, 0.165, 12.542], [8.414, 3.063, 7.752], [5.112, 5.533, 5.671], [2.378, 9.819, 9.947], [1.471, 6.856, 6.132], [6.551, 7.831, 10.09], [10.221, 10.082, 10.053], [4.819, 0.511, 5.33], [2.948, 5.492, 12.674], [8.879, 8.308, 7.011], [6.267, 3.141, 10.888], [3.632, 4.993, 7.718], [3.628, 3.132, 5.685], [4.583, 1.152, 14.762], [1.368, 3.768, 11.219], [8.018, 9.683, 13.458], [6.978, 8.694, 12.599], [1.202, 9.896, 6.077], [1.726, 8.403, 5.597], [6.697, 4.734, 10.756], [1.096, 9.805, 7.681], [4.09, 7.516, 8.761], [7.354, 10.024, 5.598], [5.939, 0.634, 16.924], [3.822, 3.342, 11.342], [0.561, 2.78, 10.177], [10.402, 6.494, 5.864], [4.175, 9.395, 24.236], [9.431, 9.39, 24.248], [5.321, 0.642, 24.67], [0.698, 9.374, 19.911], [9.465, 5.239, 19.424], [0.395, 2.39, 22.851], [1.855, 5.72, 18.802], [5.647, 5.894, 22.851], [5.317, 4.145, 24.665], [6.95, 7.7, 21.044], [4.171, 5.892, 24.235], [8.177, 2.39, 22.665], [3.586, 9.087, 20.686], [1.512, 0.642, 23.133], [4.22, 7.287, 20.154], [7.389, 6.756, 13.95], [2.545, 9.452, 19.044], [2.875, 5.809, 20.549], [0.398, 9.392, 22.852], [8.172, 5.894, 22.664], [4.518, 0.291, 20.45], [1.699, 7.782, 20.952], [6.978, 4.277, 20.972], [1.507, 7.641, 23.129], [6.03, 0.882, 19.221], [5.669, 4.053, 19.095], [9.531, 7.85, 20.13], [2.881, 0.647, 24.608], [3.786, 7.411, 13.518], [0.074, 7.636, 24.663], [7.911, 5.98, 20.501], [5.317, 7.642, 24.666], [4.431, 2.233, 18.948], [5.106, 4.611, 17.283], [8.135, 0.642, 24.626], [8.039, 9.325, 20.517], [4.172, 2.392, 24.238], [6.986, 9.587, 18.811], [2.92, 5.888, 22.646], [9.572, 0.007, 19.682], [1.508, 4.14, 23.13], [2.926, 9.403, 22.648], [10.005, 2.607, 17.1], [5.652, 9.395, 22.856], [2.932, 2.404, 20.455], [1.73, 2.525, 18.86], [2.878, 4.143, 24.604], [9.429, 2.388, 24.247], [0.392, 5.889, 22.847], [1.661, 0.586, 20.964], [8.132, 7.643, 24.621], [6.763, 4.143, 23.147], [0.074, 4.139, 24.665], [7.058, 2.567, 18.799], [2.925, 2.39, 22.647], [6.792, 2.587, 15.162], [2.878, 7.644, 24.598], [0.328, 8.581, 18.004], [0.129, 6.643, 18.58], [6.771, 5.824, 18.888], [9.426, 5.888, 24.246], [7.161, 0.073, 14.562], [8.131, 4.141, 24.621], [8.181, 9.4, 22.665], [1.031, 3.759, 17.411], [0.078, 0.639, 24.668], [4.127, 4.264, 20.397], [6.767, 0.643, 23.15], [7.107, 0.614, 20.956], [5.651, 2.392, 22.857], [6.762, 7.643, 23.148], [2.234, 3.203, 16.052], [7.257, 6.937, 15.874], [8.031, 4.464, 16.73], [8.505, 3.127, 12.986], [5.167, 7.383, 17.325], [10.26, 1.876, 11.329], [3.038, 0.307, 12.401], [2.962, 0.791, 17.064], [2.921, 7.221, 15.188], [0.483, 6.814, 14.481], [0.045, 5.609, 16.868], [9.441, 2.613, 20.371], [8.806, 5.391, 14.202], [4.336, 4.065, 14.765], [5.415, 6.441, 13.985], [1.697, 4.046, 21.057], [8.916, 10.358, 17.006]]}, "structure_after_r2SCAN": {"cell_angstrom": [10.5, 10.5, 30.0], "elements": "O O O Si O Si O Si O O O Si Si O Si O Si O O Si O O O Si Si O O O Si Si O Si O Si O Si O Si O Si O O Si O Si O O O O Si O O O O O O O O O O Si O Si O Si O O O O O Si O Hf Hf O Hf O O O O O O Hf O Hf Hf O Hf O Hf O O O O O Hf Hf Hf O O Hf O Hf O O O O Hf Hf O O O Hf O O O Hf O O Hf O O O Hf O O O O O O Hf O Hf O O O Hf O O Hf O O Hf O O Ra Ra Ra O O Ra O Ra O Ra O Ra O O Ra", "tags": "1110100110100011111010010000001110010101011001001011010100111100100011102221121221221211112211121112121211212121221211222122212121112122121212211111111111111111", "positions_angstrom": [[2.762, 5.615, 10.023], [5.424, 1.312, 12.37], [4.526, 1.12, 9.932], [3.048, 6.274, 8.562], [5.595, 5.434, 9.712], [3.704, 4.766, 6.097], [3.866, 1.414, 7.607], [4.97, 2.208, 11.045], [2.917, 8.062, 11.829], [5.513, 8.206, 5.482], [6.826, 5.367, 12.161], [8.765, 9.824, 6.415], [5.03, 0.634, 8.424], [2.208, 0.648, 5.658], [3.342, 9.448, 11.176], [7.699, 10.055, 10.423], [5.614, 6.937, 9.086], [8.992, 8.36, 13.994], [8.531, 1.7, 9.893], [8.962, 6.721, 6.606], [4.813, 9.151, 13.587], [8.94, 5.704, 7.886], [10.147, 10.12, 5.57], [4.524, 0.18, 13.213], [7.987, 1.631, 8.402], [7.657, 6.452, 5.636], [0.04, 3.918, 9.043], [5.44, 9.821, 7.533], [5.764, 9.775, 5.926], [8.961, 4.293, 8.682], [4.997, 9.39, 10.88], [6.59, 9.032, 10.923], [1.293, 1.61, 9.214], [3.611, 1.467, 6.007], [2.461, 5.691, 5.494], [6.256, 0.867, 15.357], [8.666, 0.412, 7.605], [9.197, 0.471, 10.792], [1.766, 6.825, 7.741], [1.166, 10.469, 9.18], [6.324, 6.992, 7.68], [8.153, 4.59, 10.048], [2.775, 4.601, 11.296], [6.371, 1.542, 8.474], [6.106, 6.777, 6.074], [8.97, 0.133, 12.448], [8.414, 3.063, 7.752], [5.112, 5.533, 5.671], [2.486, 9.81, 9.861], [1.471, 6.856, 6.132], [6.629, 7.692, 10.061], [10.325, 10.062, 10.02], [4.819, 0.511, 5.33], [2.959, 5.424, 12.688], [8.879, 8.308, 7.011], [6.284, 3.133, 10.826], [3.632, 4.993, 7.718], [3.628, 3.132, 5.685], [4.682, 0.883, 14.702], [1.391, 3.754, 11.198], [8.142, 9.55, 13.328], [7.088, 8.624, 12.452], [1.202, 9.896, 6.077], [1.726, 8.403, 5.597], [6.67, 4.739, 10.718], [1.096, 9.805, 7.681], [4.09, 7.516, 8.761], [7.354, 10.024, 5.598], [6.039, 0.224, 16.812], [3.853, 3.344, 11.345], [0.589, 2.769, 10.159], [10.402, 6.494, 5.864], [4.26, 8.929, 24.086], [9.516, 8.924, 24.098], [5.406, 0.176, 24.52], [0.736, 8.896, 19.719], [9.563, 4.75, 19.251], [0.48, 1.924, 22.701], [1.981, 5.183, 18.671], [5.732, 5.428, 22.7], [5.402, 3.678, 24.515], [7.031, 7.218, 20.933], [4.256, 5.425, 24.085], [8.262, 1.924, 22.515], [3.613, 8.719, 20.513], [1.597, 0.176, 22.983], [4.26, 6.894, 20.024], [7.426, 6.693, 14.009], [2.619, 9.06, 18.85], [2.988, 5.35, 20.416], [0.483, 8.926, 22.702], [8.258, 5.427, 22.514], [4.564, -0.089, 20.349], [1.734, 7.316, 20.784], [7.066, 3.844, 20.839], [1.592, 7.174, 22.979], [6.1, 0.466, 19.057], [5.766, 3.621, 18.976], [9.554, 7.35, 19.966], [2.966, 0.18, 24.458], [3.898, 7.304, 13.465], [0.159, 7.17, 24.513], [8.031, 5.534, 20.344], [5.402, 7.176, 24.516], [4.525, 1.811, 18.798], [5.14, 4.261, 17.218], [8.22, 0.176, 24.476], [8.06, 8.865, 20.362], [4.257, 1.925, 24.087], [6.898, 9.06, 18.727], [3.005, 5.422, 22.496], [9.594, -0.529, 19.498], [1.594, 3.674, 22.98], [3.011, 8.937, 22.498], [10.092, 2.36, 17.089], [5.737, 8.929, 22.706], [3.036, 1.93, 20.278], [1.846, 2.036, 18.717], [2.963, 3.677, 24.454], [9.514, 1.921, 24.097], [0.477, 5.423, 22.697], [1.737, 0.069, 20.826], [8.217, 7.176, 24.471], [6.848, 3.676, 22.997], [0.159, 3.673, 24.515], [7.128, 2.135, 18.66], [3.01, 1.924, 22.497], [6.805, 2.339, 15.122], [2.963, 7.178, 24.448], [0.429, 8.065, 17.86], [0.268, 6.148, 18.466], [6.867, 5.41, 18.77], [9.512, 5.422, 24.096], [7.297, -0.124, 14.474], [8.216, 3.675, 24.471], [8.266, 8.934, 22.515], [1.176, 3.375, 17.323], [0.164, 0.173, 24.518], [4.228, 3.816, 20.282], [6.852, 0.177, 23.0], [7.17, 0.155, 20.807], [5.736, 1.926, 22.707], [6.847, 7.177, 22.998], [2.284, 2.818, 15.882], [7.523, 7.072, 15.913], [8.162, 4.137, 16.67], [8.322, 2.956, 12.884], [5.203, 6.97, 17.28], [10.299, 1.848, 11.285], [3.159, 0.161, 12.318], [2.918, 0.316, 16.834], [2.834, 7.407, 14.996], [0.576, 6.344, 14.296], [0.206, 5.238, 16.716], [9.55, 2.083, 20.122], [8.671, 5.214, 14.146], [4.397, 3.786, 14.731], [5.453, 6.346, 14.272], [1.795, 3.592, 20.919], [8.742, 9.272, 16.779]]}, "run_times": ["melt and quench of 2 cells with the learned potential PET-MAD, 64 runs (160 atoms): 1,939 to 7,159 s each on 4 vCPUs (AMD EPYC, Intel Xeon).", "r²SCAN relaxation, 127 runs (160 atoms): 325 to 2,593 s each on 16 vCPUs (AMD EPYC, Intel Xeon).", "HSE06 single point, 4 runs (160 atoms): 514 to 801 s each on 16 vCPUs (AMD EPYC, Intel Xeon)."]}